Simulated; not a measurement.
{"formula": "Fe3(BO3)F3", "space_group": "P6_3/m", "property": "band gap and magnetic moments under pressure", "method": {"name": "r²SCAN+U (U = 2.5 eV on Fe), from cells of slightly less and more volume with the shape and atoms relaxed, at 0 K", "program": "dft", "known_error": "In our tests of r²SCAN on nine mostly stiff crystals without moments, the gap's dE/d ln V was on average 1.0 eV from the measured one and its dE/dP 7 meV per GPa, though a soft crystal's error per GPa can be many times that, and those tests say nothing of a magnet's slopes."}, "notes": ["The remaining notes are on the crystal's structure and ground state.", "In our tests on oxides, the gap in r²SCAN with a U missed measured ones by 0.5 eV on average, and was about as often too wide as too narrow.", "r²SCAN+U can choose the wrong magnetic order, or give one to a crystal that really has none."], "caution": "The crystal's structure or ground state is in some doubt; see the notes after the results.", "structure": {"cell": {"a": 8.887, "c": 3.342}, "sites": [["Fe", "6h", 0.3691, 0.0306, 0.25], ["B", "2c", "1/3", "2/3", 0.25], ["O", "6h", 0.1553, 0.6007, 0.25], ["F", "6h", 0.2947, 0.2064, 0.25]], "relaxed_in": "r²SCAN+U (U = 2.5 eV on Fe)", "starting_structure": "a calculated one from the Open Quantum Materials Database"}, "values": {"gap_slope_with_pressure_meV_per_GPa": 13.8, "gap_slope_with_log_volume_eV": -1.41, "least_direct_gap_slope_with_log_volume_eV": -1.34, "log_moment_slope_with_log_volume": 0.03, "hydrostatic_bulk_modulus_GPa": 102}, "ground_state": {"method": "r²SCAN+U", "program": "dft", "energy_above_hull_meV_per_atom": 0, "band_gap_eV": 3.01, "magnetic_order": "antiferromagnetic"}, "notes_on_the_results": {"notes": ["With 2% less and more volume (steps of 0.02 in ln V), and the shape and atoms relaxed, in the same magnetic order, the pressure changes by +2.11 and −1.97 GPa, which is a bulk modulus of 102 GPa. Each 1% of volume changes a by 0.28% and c by 0.45%.", "The r²SCAN+U gap changes by +30 meV when squeezed and by −27 meV when stretched, so dE/d ln V is −1.41 eV and dE/dP is 13.8 meV per GPa.", "The least direct gap changes by +25 meV when squeezed and by −29 meV when stretched, so its dE/d ln V is −1.34 eV and its dE/dP is 13.1 meV per GPa.", "The integral of the spin density's size, which is 1.16 μB per atom, changes by −0.06% when squeezed and by +0.06% when stretched, so d ln m/d ln V is 0.03.", "The remaining notes are on the crystal's structure and ground state.", "The lowest calculated mixture of competing phases rests on the fitted energy of Fe, with which that metal's compounds are usually off by 0.1 eV for each of its atoms, and seldom by over 0.3. Alloys and other metal-rich compounds of Fe are left out in r²SCAN+U, and one of them might lower the mixture."]}, "run_times": {"this_property": ["r²SCAN+U relaxation in a fixed cell, 5 runs (20 atoms, 275 k-points, spin-polarised): from 29 s (1 step) to 80 s (5 steps) on 16 vCPUs (AMD EPYC), summing to 5.3 min.", "r²SCAN+U single point with band energies, 3 runs (20 atoms, 275 k-points, bands at 41 k-points, spin-polarised): 27 to 31 s each on 16 vCPUs (AMD EPYC), summing to 86 s.", "Together these used 1.8 vCPU-hours."]}}